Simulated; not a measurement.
{"material": "monolayer antimonene on Tl(0001)", "family": "contacts to monolayer semiconductors", "design": {"channel": "antimonene", "contact": "Tl", "face": null}, "system": "monolayer antimonene on Tl(0001)", "channel": "antimonene", "contact": "Tl", "contact_structure": "hcp", "contact_face": "(0001)", "method": "One unstrained sheet on a slab of the contact, relaxed in r²SCAN+rVV10 by our DFT code, with 0.1 eV of Gaussian smearing, from a structure that the learned potential PET-MAD had chosen and relaxed. The Fermi level and the electrostatic potential are from r²SCAN+rVV10 single points in our DFT code. The work of separation is from r²SCAN+rVV10 single points on the whole and its two parts, in our DFT code. The free sheet's HSE06 band edges, from our DFT code, with corrections for spin–orbit coupling and the k-mesh from r²SCAN+rVV10 in VASP 6.6.1 (our patched build), are placed by the electrostatic potential at the sheet's innermost atoms. The values are the cells' weighted mean. The sheet can shift the work function even of this contact's underside, so that is taken from a single point on each bare slab, with the contact's atoms left in place, in r²SCAN+rVV10 in our DFT code. The change in the vacuum level is counted from that bare underside too, so it includes any change that the sheet makes by moving the contact's top atoms.", "check_against_measurements": {"summary": "Against published spectra of 18 monolayers on clean conductors (such as those of Bruix et al.), hole barriers were 0.20 eV off (root mean square, and 0.64 at worst), and the change from one channel to another 0.13 eV off, while three monolayer transistors' electron barriers (Xing et al. and Liu et al.) were 0.16 to 0.63 eV under the calculated ones. The change from one contact to another is much less sure: in those spectra it was 0.23 eV off, no better than predicting no change (0.20), and in devices, mostly of thicker flakes that were calculated as one sheet, it was 0.34 eV off against 0.42, a gain that rests on one laboratory's series, with only 5 of 14 large calculated changes measured at half their size or more. One more measured contact gave no result, as its relaxation didn't settle. A later comparison, with one spectrum each of MoSSe, WSSe, PtTe₂, phosphorene, arsenene and PbI₂ (such as that of Sakano et al.), was worse: their hole barriers were 0.38 eV off (0.73 for phosphorene), and a change of channel 0.41 eV, against 0.73 for predicting none. Beyond those, only the dichalcogenides of Mo and W, PtSe₂, InSe and GaSe were compared. The other properties, the metallic compounds and most of the other contacts weren't.", "properties": {"electron barrier": {"bar": "missed, with an error of 0.23 eV in a change of contact in spectra, against 0.20 for predicting no change, though it met the bar in devices and, over all the spectra, for a change of channel", "least_change_taken_as_resolved": "0.45 eV"}, "hole barrier": {"bar": "missed, with an error of 0.23 eV in a change of contact in spectra, against 0.20 for predicting no change, though it met the bar in devices and, over all the spectra, for a change of channel", "least_change_taken_as_resolved": "0.45 eV"}}, "failed": {"a barrier's change between two contacts, against spectra": "an error in a change of 0.23 eV, against a bar of 0.40 and 0.20 for predicting no change, though it beat that against devices"}}, "limits": "This is an ideal, clean and static contact to an undoped sheet, unlike a metal that is evaporated straight onto one. The free sheet's edges are moved rigidly, which leaves out the contact's screening of the gap and the mixing of their states. Barriers read from transistors can be far lower. Only pure Fe, Co and Ni have spin, and no charge density wave is looked for, though a contact's free top layer can relax into one. A thin slab's work function and the change in its vacuum level swing with its thickness, and the sheet can settle differently on each slab. Here the two slabs' changes are 0.18 eV apart (5.1% of the work function).", "definitions": "The electron barrier is the sheet's conduction edge less the Fermi level, and the hole barrier the Fermi level less its valence edge. The spacing is between the two facing planes of atoms. The work of separation parts the two without letting either relax.", "free_sheet": {"structure": "buckled honeycomb", "lattice_A": [4.071, 4.071], "ionisation_energy_eV": 4.9, "electron_affinity_eV": 3.431}, "values": {"electron_barrier_eV": 0.535, "hole_barrier_eV": 0.935, "work_function_of_slab_underside_eV": 3.51, "vacuum_level_change_on_adding_sheet_eV": 0.484, "rigid_work_of_separation_J_per_m2": 0.498, "spacing_between_outer_planes_A": 3.065}, "cells": [{"contact_thickness": "4 planes", "contact_strains": [0.0049, 0.0049], "area_A2": 43.05, "weight": 0.5, "values": {"electron_barrier_eV": 0.601, "hole_barrier_eV": 0.868, "work_function_of_slab_underside_eV": 3.484, "vacuum_level_change_on_adding_sheet_eV": 0.575, "rigid_work_of_separation_J_per_m2": 0.477, "spacing_between_outer_planes_A": 3.103}, "largest_force_eV_per_A": 0.026, "structure_from_learned_potential": {"cell_A": [[0.0, 7.051, 0.0], [-6.106, -3.525, 0.0], [0.0, 0.0, 27.129]], "symbols": ["Sb", "Sb", "Sb", "Sb", "Sb", "Sb", "Tl", "Tl", "Tl", "Tl", "Tl", "Tl", "Tl", "Tl", "Tl", "Tl", "Tl", "Tl", "Tl", "Tl", "Tl", "Tl"], "positions_A": [[-9.566, 2.56, 18.484], [-7.521, 3.723, 20.125], [-5.481, 2.542, 18.471], [-3.456, 3.726, 20.129], [-7.539, 6.067, 18.461], [-5.502, 7.245, 20.126], [-0.036, 3.57, 15.362], [-3.168, 1.733, 15.398], [-0.086, 0.103, 15.3], [-3.061, -1.825, 15.251], [-5.088, -1.763, 12.511], [-2.035, 0.0, 12.511], [-5.088, 1.763, 12.511], [-2.035, 3.525, 12.511], [0.0, 3.525, 9.788], [-3.053, 1.763, 9.788], [0.0, 0.0, 9.788], [-3.053, -1.763, 9.788], [-5.088, -1.763, 7.0], [-2.035, 0.0, 7.0], [-5.088, 1.763, 7.0], [-2.035, 3.525, 7.0]]}, "structure_after_dft": {"cell_A": [[0.0, 7.051, 0.0], [-6.106, -3.525, 0.0], [0.0, 0.0, 27.129]], "symbols": ["Sb", "Sb", "Sb", "Sb", "Sb", "Sb", "Tl", "Tl", "Tl", "Tl", "Tl", "Tl", "Tl", "Tl", "Tl", "Tl", "Tl", "Tl", "Tl", "Tl", "Tl", "Tl"], "positions_A": [[-9.585, 2.564, 18.408], [-7.524, 3.736, 20.0], [-5.494, 2.537, 18.374], [-3.458, 3.715, 20.004], [-7.537, 6.078, 18.351], [-5.529, 7.252, 20.028], [0.001, 3.606, 15.281], [-3.175, 1.747, 15.356], [-0.118, 0.138, 15.242], [-3.045, -1.859, 15.22], [-5.088, -1.763, 12.49], [-2.035, 0.0, 12.49], [-5.088, 1.763, 12.49], [-2.035, 3.525, 12.49], [0.0, 3.525, 9.869], [-3.053, 1.763, 9.869], [0.0, 0.0, 9.869], [-3.053, -1.763, 9.869], [-5.088, -1.763, 7.142], [-2.035, 0.0, 7.142], [-5.088, 1.763, 7.142], [-2.035, 3.525, 7.142]]}}, {"contact_thickness": "5 planes", "contact_strains": [0.0049, 0.0049], "area_A2": 43.05, "weight": 0.5, "values": {"electron_barrier_eV": 0.468, "hole_barrier_eV": 1.001, "work_function_of_slab_underside_eV": 3.536, "vacuum_level_change_on_adding_sheet_eV": 0.394, "rigid_work_of_separation_J_per_m2": 0.519, "spacing_between_outer_planes_A": 3.027}, "largest_force_eV_per_A": 0.038, "structure_from_learned_potential": {"cell_A": [[0.0, 7.051, 0.0], [-6.106, -3.525, 0.0], [0.0, 0.0, 29.891]], "symbols": ["Sb", "Sb", "Sb", "Sb", "Sb", "Sb", "Tl", "Tl", "Tl", "Tl", "Tl", "Tl", "Tl", "Tl", "Tl", "Tl", "Tl", "Tl", "Tl", "Tl", "Tl", "Tl", "Tl", "Tl", "Tl", "Tl"], "positions_A": [[-7.576, 2.573, 21.222], [-5.54, 3.754, 22.891], [-3.505, 2.591, 21.242], [-1.457, 3.75, 22.882], [-5.527, 6.094, 21.221], [-3.503, 7.279, 22.881], [-0.154, 3.727, 18.107], [-3.11, 1.755, 18.04], [-0.104, 0.124, 18.155], [-3.243, -1.727, 18.204], [-5.088, -1.763, 15.306], [-2.035, 0.0, 15.306], [-5.088, 1.763, 15.306], [-2.035, 3.525, 15.306], [0.0, 3.525, 12.546], [-3.053, 1.763, 12.546], [0.0, 0.0, 12.546], [-3.053, -1.763, 12.546], [-5.088, -1.763, 9.796], [-2.035, 0.0, 9.796], [-5.088, 1.763, 9.796], [-2.035, 3.525, 9.796], [0.0, 3.525, 7.0], [-3.053, 1.763, 7.0], [0.0, 0.0, 7.0], [-3.053, -1.763, 7.0]]}, "structure_after_dft": {"cell_A": [[0.0, 7.051, 0.0], [-6.106, -3.525, 0.0], [0.0, 0.0, 29.891]], "symbols": ["Sb", "Sb", "Sb", "Sb", "Sb", "Sb", "Tl", "Tl", "Tl", "Tl", "Tl", "Tl", "Tl", "Tl", "Tl", "Tl", "Tl", "Tl", "Tl", "Tl", "Tl", "Tl", "Tl", "Tl", "Tl", "Tl"], "positions_A": [[-7.563, 2.584, 20.953], [-5.558, 3.756, 22.645], [-3.508, 2.59, 21.026], [-1.44, 3.768, 22.607], [-5.519, 6.085, 20.98], [-3.486, 7.26, 22.618], [-0.167, 3.672, 17.934], [-3.102, 1.72, 17.902], [-0.037, 0.106, 17.963], [-3.206, -1.731, 18.038], [-5.088, -1.763, 15.182], [-2.035, 0.0, 15.182], [-5.088, 1.763, 15.182], [-2.035, 3.525, 15.182], [0.0, 3.525, 12.612], [-3.053, 1.763, 12.612], [0.0, 0.0, 12.612], [-3.053, -1.763, 12.612], [-5.088, -1.763, 10.064], [-2.035, 0.0, 10.064], [-5.088, 1.763, 10.064], [-2.035, 3.525, 10.064], [0.0, 3.525, 7.329], [-3.053, 1.763, 7.329], [0.0, 0.0, 7.329], [-3.053, -1.763, 7.329]]}}], "run_times": ["starting structure from the learned potential PET-MAD, 2 runs (22 to 26 atoms): 16 to 22 s each on 16 vCPUs (AMD EPYC).", "r²SCAN+rVV10 relaxation in our DFT code, 2 runs (22 to 26 atoms): 112 to 119 s each on 16 vCPUs (AMD EPYC, Intel Xeon).", "r²SCAN+rVV10 single point in our DFT code, 2 runs (22 to 26 atoms): 49 to 59 s each on 16 vCPUs (AMD EPYC).", "r²SCAN+rVV10 single points on the whole and its two parts in our DFT code (22 atoms): 62 s on 16 vCPUs (AMD EPYC).", "r²SCAN+rVV10 single points on the whole and its two parts in our DFT code (26 atoms): 36 s on 16 vCPUs (AMD EPYC).", "single point in r²SCAN+rVV10, in our DFT code, 2 runs (16 to 20 atoms): 33 to 44 s each on 8 vCPUs (AMD EPYC)."]}